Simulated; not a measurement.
{"series": "Hyperfine couplings: single H atoms in oxygen vacancies in amorphous In–Ga oxide (In:Ga = 1:1)", "what_changes": "the site", "about": "These values are gathered from the members' own records, and the series may have further members that aren't given here. A pair of members is compared in the methods that have both. The methods disagree on it if two put it in opposite orders, each by more than any stated margin, and it's otherwise too close to tell if one is within that margin. Signs are counted likewise. A percentage is null where the mean size is within the margin. Agreement between methods doesn't show that they're right.", "quantities": [{"quantity": "the standard deviation of the whole ESR pattern at charge 0 (with one electron trapped on metals), in mT", "methods_and_checks": ["Plane-wave PAW DFT in VASP 6.6.1, with the potentials In_d, Ga_d_GW, Zn, O and H, at 450 eV, in a periodic amorphous cell of about 72 metal atoms, made self-consistent at the one k-point (¼, ¼, ¼). Each run begins with a rough one in PBEsol, which in a charged cell gives a BRMIX warning, as it starts from neutral atoms. Every run is a single point at a structure that r²SCAN relaxed in our DFT code, in a cell that a learned potential had quenched. A defect's structure is a minimum from a search about one site. It needn't be the lowest there, nor its charge the stable one. The cell has one defect for about 100 O, and a uniform background cancels any charge. Its O are matched to the perfect film's by the least movement, which also names any vacant site, and a distance from the defect is from the nearest of that site and its H. r²SCAN and LAK are meta-GGAs, and HSE06 is a screened hybrid. A hyperfine coupling, as ESR or ENDOR sees it, is between the cell's one unpaired electron and a nucleus, with the atoms at rest, scalar relativity and no spin–orbit coupling. It has an isotropic (Fermi contact) part and a dipolar one, and its principal values include both. The core's polarisation is included for O, and left out for the metals. The nuclear g-factors are 5.586 for ¹H, −0.758 for ¹⁷O, 1.231 for ¹¹⁵In, 1.344 for ⁶⁹Ga and 0.350 for ⁶⁷Zn, from PySCF's table. An atom's spin is that within its own sphere, so the atoms' spins add up to less than one, and H's small sphere holds only about 37% of a neutral H atom's. The spread is the share of the atoms over which the spin lies, by the participation ratio of their spins' sizes. The pattern's standard deviation is that in field of all the ESR lines together, resolved splittings included, from the couplings of all the cell's In, Ga and H, taken as those isotopes, over all directions, at a g of 2 and in a much greater field. It isn't one line's width, and where one nucleus gives most of it, ESR may see separate lines. In, Ga and Zn count as bonded to O within 2.65, 2.35 and 2.5 Å, and to H within 2.45, 2.2 and 2.25, and H to O within 1.3. Such a form is almost never the stable one, and many sites have none. Of about 2,100, 99% lay over the mean of the two neighbouring charges in HSE06, and a neutral H atom by 1.7 to 3.2 eV. In eight small radicals in r²SCAN, each element's largest principal values were on average within 3% of those of PySCF with all electrons. In another, whose spin lies in a p orbital of O, r²SCAN's isotropic part there was 50% too large, and HSE06's 4%. At a Zn with spin in its d shell, the core's term that is left out can exceed the isotropic coupling. In six defects' cells in r²SCAN, four k-points moved the largest isotropic coupling by at most 3%, though in three the gap closed, so a larger cell, which wasn't tried, might not hold the electron so. LAK's and HSE06's values are at r²SCAN's structure, and would differ at their own. No second code has repeated a film. Against the largest principal values at ten nuclei, of interstitial Zn in ZnSe, H in CaF₂, muonium in MgO and the radicals ZnH, GaO and InO, HSE06's median miss was 5%, with eight within 30%, which passes our bars of 15% and three quarters. r²SCAN's was 5%, and LAK's 6%. But the only Ga and In among them, in GaO and InO, were 46 and 68% too small in HSE06, 30 and 44% in r²SCAN, and 10 and 12% in LAK. We found no measured coupling of a vacancy, or in a film."], "members": [{"member": "cell 1, site 124", "r²SCAN": 500.7, "LAK": 521.9, "HSE06": 518.1}, {"member": "cell 1, site 140", "note": "Its form is shallow in r²SCAN, and may ionise in a larger cell.", "r²SCAN": 95.4, "LAK": 92.5, "HSE06": 96.8}, {"member": "cell 2, site 133", "note": "Its form is a separate and much higher structure.", "r²SCAN": 612.7, "LAK": 628.2, "HSE06": 641.2}, {"member": "cell 3, site 111", "note": "Its form is shallow in r²SCAN, and may ionise in a larger cell.", "r²SCAN": 141.0, "LAK": 151.9, "HSE06": 145.8}, {"member": "cell 4, site 131", "note": "Its form is shallow in r²SCAN, and may ionise in a larger cell.", "r²SCAN": 116.7, "LAK": 124.0, "HSE06": 122.8}, {"member": "cell 4, site 163", "note": "Its form is shallow in r²SCAN, and may ionise in a larger cell.", "r²SCAN": 784.6, "LAK": 824.3, "HSE06": 857.9}, {"member": "cell 5, site 135", "r²SCAN": 717.5, "LAK": 754.0, "HSE06": 733.9}, {"member": "cell 6, site 109", "note": "Its form is a separate and much higher structure.", "r²SCAN": 287.5, "LAK": 281.0, "HSE06": 302.9}, {"member": "cell 6, site 79"}, {"member": "cell 7, site 116", "r²SCAN": 98.9, "LAK": 97.8, "HSE06": 105.8}, {"member": "cell 7, site 74", "note": "Its form lies over another that a wider search found at its site."}, {"member": "cell 8, site 73", "note": "Its form is shallow in r²SCAN, and may ionise in a larger cell.", "r²SCAN": 750.6, "LAK": 794.4, "HSE06": 803.3}]}, {"quantity": "¹H's isotropic coupling at an H that isn't a hydroxyl's at charge 0 (with one electron trapped on metals), in MHz", "methods_and_checks": ["Plane-wave PAW DFT in VASP 6.6.1, with the potentials In_d, Ga_d_GW, Zn, O and H, at 450 eV, in a periodic amorphous cell of about 72 metal atoms, made self-consistent at the one k-point (¼, ¼, ¼). Each run begins with a rough one in PBEsol, which in a charged cell gives a BRMIX warning, as it starts from neutral atoms. Every run is a single point at a structure that r²SCAN relaxed in our DFT code, in a cell that a learned potential had quenched. A defect's structure is a minimum from a search about one site. It needn't be the lowest there, nor its charge the stable one. The cell has one defect for about 100 O, and a uniform background cancels any charge. Its O are matched to the perfect film's by the least movement, which also names any vacant site, and a distance from the defect is from the nearest of that site and its H. r²SCAN and LAK are meta-GGAs, and HSE06 is a screened hybrid. A hyperfine coupling, as ESR or ENDOR sees it, is between the cell's one unpaired electron and a nucleus, with the atoms at rest, scalar relativity and no spin–orbit coupling. It has an isotropic (Fermi contact) part and a dipolar one, and its principal values include both. The core's polarisation is included for O, and left out for the metals. The nuclear g-factors are 5.586 for ¹H, −0.758 for ¹⁷O, 1.231 for ¹¹⁵In, 1.344 for ⁶⁹Ga and 0.350 for ⁶⁷Zn, from PySCF's table. An atom's spin is that within its own sphere, so the atoms' spins add up to less than one, and H's small sphere holds only about 37% of a neutral H atom's. The spread is the share of the atoms over which the spin lies, by the participation ratio of their spins' sizes. The pattern's standard deviation is that in field of all the ESR lines together, resolved splittings included, from the couplings of all the cell's In, Ga and H, taken as those isotopes, over all directions, at a g of 2 and in a much greater field. It isn't one line's width, and where one nucleus gives most of it, ESR may see separate lines. In, Ga and Zn count as bonded to O within 2.65, 2.35 and 2.5 Å, and to H within 2.45, 2.2 and 2.25, and H to O within 1.3. Such a form is almost never the stable one, and many sites have none. Of about 2,100, 99% lay over the mean of the two neighbouring charges in HSE06, and a neutral H atom by 1.7 to 3.2 eV. In eight small radicals in r²SCAN, each element's largest principal values were on average within 3% of those of PySCF with all electrons. In another, whose spin lies in a p orbital of O, r²SCAN's isotropic part there was 50% too large, and HSE06's 4%. At a Zn with spin in its d shell, the core's term that is left out can exceed the isotropic coupling. In six defects' cells in r²SCAN, four k-points moved the largest isotropic coupling by at most 3%, though in three the gap closed, so a larger cell, which wasn't tried, might not hold the electron so. LAK's and HSE06's values are at r²SCAN's structure, and would differ at their own. No second code has repeated a film. Against the largest principal values at ten nuclei, of interstitial Zn in ZnSe, H in CaF₂, muonium in MgO and the radicals ZnH, GaO and InO, HSE06's median miss was 5%, with eight within 30%, which passes our bars of 15% and three quarters. r²SCAN's was 5%, and LAK's 6%. But the only Ga and In among them, in GaO and InO, were 46 and 68% too small in HSE06, 30 and 44% in r²SCAN, and 10 and 12% in LAK. We found no measured coupling of a vacancy, or in a film."], "members": [{"LAK": 14.0}, {"note": "Its form is shallow in r²SCAN, and may ionise in a larger cell.", "r²SCAN": 9.0, "LAK": 7.0, "HSE06": 7.0}, {"note": "Its form is a separate and much higher structure.", "r²SCAN": 25.0, "LAK": 27.0, "HSE06": 20.0}, {"note": "Its form is shallow in r²SCAN, and may ionise in a larger cell.", "r²SCAN": 23.0, "LAK": 23.0, "HSE06": 18.0}, {"note": "Its form is shallow in r²SCAN, and may ionise in a larger cell.", "r²SCAN": 127.0, "LAK": 126.0, "HSE06": 113.0}, {"note": "Its form is shallow in r²SCAN, and may ionise in a larger cell.", "r²SCAN": 8.0, "LAK": 6.0, "HSE06": 5.0}, {"r²SCAN": 27.0, "LAK": 27.0, "HSE06": 21.0}, {"note": "Its form is a separate and much higher structure.", "r²SCAN": 55.0, "LAK": 50.0, "HSE06": 48.0}, {"r²SCAN": 38.0, "LAK": 39.0, "HSE06": 32.0}, {"note": "Its form lies over another that a wider search found at its site."}, {"note": "Its form is shallow in r²SCAN, and may ionise in a larger cell.", "r²SCAN": 17.0, "LAK": 16.0}]}, {"quantity": "¹¹⁵In's isotropic coupling at the metal with the most spin at charge 0 (with one electron trapped on metals), in MHz", "methods_and_checks": ["Plane-wave PAW DFT in VASP 6.6.1, with the potentials In_d, Ga_d_GW, Zn, O and H, at 450 eV, in a periodic amorphous cell of about 72 metal atoms, made self-consistent at the one k-point (¼, ¼, ¼). Each run begins with a rough one in PBEsol, which in a charged cell gives a BRMIX warning, as it starts from neutral atoms. Every run is a single point at a structure that r²SCAN relaxed in our DFT code, in a cell that a learned potential had quenched. A defect's structure is a minimum from a search about one site. It needn't be the lowest there, nor its charge the stable one. The cell has one defect for about 100 O, and a uniform background cancels any charge. Its O are matched to the perfect film's by the least movement, which also names any vacant site, and a distance from the defect is from the nearest of that site and its H. r²SCAN and LAK are meta-GGAs, and HSE06 is a screened hybrid. A hyperfine coupling, as ESR or ENDOR sees it, is between the cell's one unpaired electron and a nucleus, with the atoms at rest, scalar relativity and no spin–orbit coupling. It has an isotropic (Fermi contact) part and a dipolar one, and its principal values include both. The core's polarisation is included for O, and left out for the metals. The nuclear g-factors are 5.586 for ¹H, −0.758 for ¹⁷O, 1.231 for ¹¹⁵In, 1.344 for ⁶⁹Ga and 0.350 for ⁶⁷Zn, from PySCF's table. An atom's spin is that within its own sphere, so the atoms' spins add up to less than one, and H's small sphere holds only about 37% of a neutral H atom's. The spread is the share of the atoms over which the spin lies, by the participation ratio of their spins' sizes. The pattern's standard deviation is that in field of all the ESR lines together, resolved splittings included, from the couplings of all the cell's In, Ga and H, taken as those isotopes, over all directions, at a g of 2 and in a much greater field. It isn't one line's width, and where one nucleus gives most of it, ESR may see separate lines. In, Ga and Zn count as bonded to O within 2.65, 2.35 and 2.5 Å, and to H within 2.45, 2.2 and 2.25, and H to O within 1.3. Such a form is almost never the stable one, and many sites have none. Of about 2,100, 99% lay over the mean of the two neighbouring charges in HSE06, and a neutral H atom by 1.7 to 3.2 eV. In eight small radicals in r²SCAN, each element's largest principal values were on average within 3% of those of PySCF with all electrons. In another, whose spin lies in a p orbital of O, r²SCAN's isotropic part there was 50% too large, and HSE06's 4%. At a Zn with spin in its d shell, the core's term that is left out can exceed the isotropic coupling. In six defects' cells in r²SCAN, four k-points moved the largest isotropic coupling by at most 3%, though in three the gap closed, so a larger cell, which wasn't tried, might not hold the electron so. LAK's and HSE06's values are at r²SCAN's structure, and would differ at their own. No second code has repeated a film. Against the largest principal values at ten nuclei, of interstitial Zn in ZnSe, H in CaF₂, muonium in MgO and the radicals ZnH, GaO and InO, HSE06's median miss was 5%, with eight within 30%, which passes our bars of 15% and three quarters. r²SCAN's was 5%, and LAK's 6%. But the only Ga and In among them, in GaO and InO, were 46 and 68% too small in HSE06, 30 and 44% in r²SCAN, and 10 and 12% in LAK. We found no measured coupling of a vacancy, or in a film."], "members": [{"member": "cell 1, site 124, In 5 (3 O)", "r²SCAN": 4876.0, "LAK": 5083.0, "HSE06": 5046.0}, {"member": "cell 2, site 133, In 12 (4 O)", "note": "Its form is a separate and much higher structure.", "r²SCAN": 5966.0, "LAK": 6119.0, "HSE06": 6245.0}, {"member": "cell 4, site 163, In 2 (4 O)", "note": "Its form is shallow in r²SCAN, and may ionise in a larger cell.", "r²SCAN": 7643.0, "LAK": 8032.0, "HSE06": 8359.0}, {"member": "cell 5, site 135, In 24 (3 O)", "r²SCAN": 6990.0, "LAK": 7346.0, "HSE06": 7150.0}, {"member": "cell 6, site 109, In 2 (4 O)", "note": "Its form is a separate and much higher structure.", "r²SCAN": 2786.0, "LAK": 2722.0, "HSE06": 2937.0}, {"member": "cell 6, site 79, In 8 (3 O)"}, {"member": "cell 8, site 73, In 16 (4 O)", "note": "Its form is shallow in r²SCAN, and may ionise in a larger cell.", "r²SCAN": 7311.0, "LAK": 7738.0, "HSE06": 7826.0}]}, {"quantity": "⁶⁹Ga's isotropic coupling at the metal with the most spin at charge 0 (with one electron trapped on metals), in MHz", "methods_and_checks": ["Plane-wave PAW DFT in VASP 6.6.1, with the potentials In_d, Ga_d_GW, Zn, O and H, at 450 eV, in a periodic amorphous cell of about 72 metal atoms, made self-consistent at the one k-point (¼, ¼, ¼). Each run begins with a rough one in PBEsol, which in a charged cell gives a BRMIX warning, as it starts from neutral atoms. Every run is a single point at a structure that r²SCAN relaxed in our DFT code, in a cell that a learned potential had quenched. A defect's structure is a minimum from a search about one site. It needn't be the lowest there, nor its charge the stable one. The cell has one defect for about 100 O, and a uniform background cancels any charge. Its O are matched to the perfect film's by the least movement, which also names any vacant site, and a distance from the defect is from the nearest of that site and its H. r²SCAN and LAK are meta-GGAs, and HSE06 is a screened hybrid. A hyperfine coupling, as ESR or ENDOR sees it, is between the cell's one unpaired electron and a nucleus, with the atoms at rest, scalar relativity and no spin–orbit coupling. It has an isotropic (Fermi contact) part and a dipolar one, and its principal values include both. The core's polarisation is included for O, and left out for the metals. The nuclear g-factors are 5.586 for ¹H, −0.758 for ¹⁷O, 1.231 for ¹¹⁵In, 1.344 for ⁶⁹Ga and 0.350 for ⁶⁷Zn, from PySCF's table. An atom's spin is that within its own sphere, so the atoms' spins add up to less than one, and H's small sphere holds only about 37% of a neutral H atom's. The spread is the share of the atoms over which the spin lies, by the participation ratio of their spins' sizes. The pattern's standard deviation is that in field of all the ESR lines together, resolved splittings included, from the couplings of all the cell's In, Ga and H, taken as those isotopes, over all directions, at a g of 2 and in a much greater field. It isn't one line's width, and where one nucleus gives most of it, ESR may see separate lines. In, Ga and Zn count as bonded to O within 2.65, 2.35 and 2.5 Å, and to H within 2.45, 2.2 and 2.25, and H to O within 1.3. Such a form is almost never the stable one, and many sites have none. Of about 2,100, 99% lay over the mean of the two neighbouring charges in HSE06, and a neutral H atom by 1.7 to 3.2 eV. In eight small radicals in r²SCAN, each element's largest principal values were on average within 3% of those of PySCF with all electrons. In another, whose spin lies in a p orbital of O, r²SCAN's isotropic part there was 50% too large, and HSE06's 4%. At a Zn with spin in its d shell, the core's term that is left out can exceed the isotropic coupling. In six defects' cells in r²SCAN, four k-points moved the largest isotropic coupling by at most 3%, though in three the gap closed, so a larger cell, which wasn't tried, might not hold the electron so. LAK's and HSE06's values are at r²SCAN's structure, and would differ at their own. No second code has repeated a film. Against the largest principal values at ten nuclei, of interstitial Zn in ZnSe, H in CaF₂, muonium in MgO and the radicals ZnH, GaO and InO, HSE06's median miss was 5%, with eight within 30%, which passes our bars of 15% and three quarters. r²SCAN's was 5%, and LAK's 6%. But the only Ga and In among them, in GaO and InO, were 46 and 68% too small in HSE06, 30 and 44% in r²SCAN, and 10 and 12% in LAK. We found no measured coupling of a vacancy, or in a film."], "members": [{"member": "cell 1, site 140, Ga 54 (4 O)", "note": "Its form is shallow in r²SCAN, and may ionise in a larger cell.", "r²SCAN": 1880.0, "LAK": 1961.0, "HSE06": 1904.0}, {"member": "cell 3, site 111, Ga 66 (3 O)", "note": "Its form is shallow in r²SCAN, and may ionise in a larger cell.", "r²SCAN": 3490.0, "LAK": 3784.0, "HSE06": 3627.0}, {"member": "cell 4, site 131, Ga 51 (3 O)", "note": "Its form is shallow in r²SCAN, and may ionise in a larger cell.", "r²SCAN": 2761.0, "LAK": 3017.0, "HSE06": 2992.0}, {"member": "cell 7, site 116, Ga 39 (3 O)", "r²SCAN": 1492.0, "LAK": 1527.0, "HSE06": 1485.0}, {"member": "cell 7, site 74, Ga 64 (2 O and 1 H)", "note": "Its form lies over another that a wider search found at its site."}]}]}